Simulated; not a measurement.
{"formula": "K4YAc3O8", "space_group": "R-3m", "property": "spin–orbit splittings at the band edges", "method": {"name": "r²SCAN with spin–orbit coupling", "program": "dft", "known_error": "In our tests on 11 semiconductors with no atom heavier than tellurium, r²SCAN's split-off energies were typically 5% under the measured ones (in Carrier and Wei, arXiv:cond-mat/0403409), while its gaps are usually too narrow, and its spin splittings have had only one test against measurement (Sakano et al., arXiv:1205.3005)."}, "notes": ["The bands, and so the gap, were made self-consistent with spin–orbit coupling, with no atom moved.", "The crystal has an inversion, which with time reversal keeps every level twofold, so no band's spins are split.", "The remaining notes are on the crystal's structure and ground state.", "The gap in r²SCAN is typically 20 to 30% too narrow, by our tests.", "With spin–orbit coupling a gap in r²SCAN is usually too narrow, so it needn't be nearer the real one than the gap without."], "structure": {"cell": {"a": 7.511, "c": 18.76}, "sites": [["K", "3a", 0, 0, 0], ["K", "9e", 0.5, 0, 0], ["Y", "3b", 0, 0, 0.5], ["Ac", "9d", 0.5, 0, 0.5], ["O", "6c", 0, 0, 0.2335], ["O", "18h", 0.1568, 0.8432, 0.5641]], "relaxed_in": "r²SCAN", "starting_structure": "a calculated one from the Alexandria database"}, "values": {"r²SCAN_gap_without_the_coupling_eV": 3.6, "r²SCAN_gap_with_the_coupling_eV": 3.33, "valence_top_at": "Γ", "conduction_bottom_at": "Γ", "valence_spin_splitting_meV": 0, "valence_spin_splitting_coefficient_α_eV_Å": 0, "conduction_spin_splitting_meV": 0, "conduction_spin_splitting_coefficient_α_eV_Å": 0}, "ground_state": {"method": "r²SCAN", "program": "dft", "energy_above_hull_meV_per_atom": 30, "magnetic_order": "none"}, "notes_on_the_results": {"notes": ["Without the coupling, neither edge is a threefold level that lies clear of the other bands, so no split-off energy is given."]}, "run_times": {"this_property": ["r²SCAN+SOC single point with band energies (16 atoms, 3×3×3 k-mesh, with a search for the band edges over many further k-points): 3.1 min on 16 vCPUs (Intel Xeon)."]}}